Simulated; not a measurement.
{"formula": "Ag3O", "space_group": "P-31m", "property": "Seebeck coefficient against doping and temperature", "of": {"carriers": "electrons"}, "method": {"name": "Boltzmann equation at a constant relaxation time, on HSE06's bands with spin–orbit coupling, as our own script fitted them to its levels and r²SCAN's", "program": "The DFT code and BoltzTraP2 26.3.1", "known_error": "In our tests on five undoped semimetals at 300 K, it had the wrong sign in two, and missed the measured coefficients by 8 to 79 μV/K, while it gave another, Fe₂VAl, a false gap of about 1 eV. In later tests with the DFT code on ScAs and WSi₂, whose bands overlap by over 1 eV, it had the right signs, and missed their small coefficients by up to 7 μV/K. Our only test on a doped crystal whose bands overlap by over 0.1 eV in r²SCAN was Cu₃SbSe₄, which is really a semiconductor, and there it missed measured coefficients by up to 370 μV/K."}, "notes": ["BoltzTraP2 interpolated the bands from 222 k-points that symmetry leaves distinct, and misses further points near the edges by about 2 meV.", "The undoped values hang on the gap, and the coefficient above all on the assumption that electrons and holes have the same relaxation time.", "Each mass is that of one parabolic band with as many electrons and the same conductivity or Seebeck coefficient. Those are of the electrons alone, and count the undoped crystal's own among them.", "The values without an axis are for grains of all orientations side by side.", "While one sign of carrier conducts, the coefficient depends on how the relaxation time changes with energy, and not on its length. The second set of values has scattering in proportion to the density of states, which in doped crystals missed measurements by more, nearly always falling short, and sometimes had the wrong sign.", "The highest power factor is sought among the dopings of 10¹⁷ to 10²¹ per cm³ that give the coefficient the carriers' own sign, and leave the Fermi level within 0.5 eV of the gap.", "Doping only moves the Fermi level in the static crystal's bands, which is crude at 10²¹ per cm³. Phonon drag and polarons are left out, and whether the crystal can be so doped or so heated isn't calculated.", "The remaining notes are on the crystal's structure and ground state.", "r²SCAN puts Cu's and Ag's filled d levels too high, so such a compound's gap is typically 0.6 to 1.1 eV too narrow, and can close."], "caution": "Some of these results are doubtful; see the notes after them.", "values": {"net_doping_per_cm3": [1e+18, 1e+19, 1e+20, 1e+21], "seebeck_coefficient_microvolt_per_K": {"300 K": [-116, -132, -86, -16], "600 K": [-97, -104, -122, -33], "900 K": [-85, -89, -112, -51]}, "seebeck_coefficient_with_scattering_by_density_of_states_microvolt_per_K": {"300 K": [-126, -120, -52, -14], "600 K": [-118, -116, -89, -24], "900 K": [-111, -110, -99, -34]}, "seebeck_coefficient_by_axis_microvolt_per_K": {"a": {"300 K": [-91, -116, -87, -15], "600 K": [-70, -79, -116, -31], "900 K": [-56, -61, -95, -49]}, "c": {"300 K": [-152, -154, -85, -17], "600 K": [-136, -139, -131, -35], "900 K": [-129, -130, -135, -53]}}, "conductivity_over_relaxation_time_1e18_per_ohm_m_s": {"300 K": [2.9, 3.4, 14, 84], "600 K": [8.5, 8.9, 15, 83], "900 K": [16, 16, 20, 82]}, "conductivity_over_relaxation_time_by_axis_1e18_per_ohm_m_s": {"a": {"300 K": [2.5, 2.9, 11, 66], "600 K": [7.6, 7.9, 13, 66], "900 K": [14, 14, 17, 65]}, "c": {"300 K": [3.6, 4.4, 18, 120], "600 K": [10, 11, 20, 120], "900 K": [19, 19, 26, 120]}}, "undoped_seebeck_coefficient_microvolt_per_K": {"300 K": -114, "600 K": -96, "900 K": -85}, "undoped_seebeck_coefficient_with_scattering_by_density_of_states_microvolt_per_K": {"300 K": -127, "600 K": -118, "900 K": -111}, "undoped_seebeck_coefficient_by_axis_microvolt_per_K": {"a": {"300 K": -88, "600 K": -69, "900 K": -56}, "c": {"300 K": -151, "600 K": -136, "900 K": -128}}, "undoped_conductivity_over_relaxation_time_1e18_per_ohm_m_s": {"300 K": 2.8, "600 K": 8.5, "900 K": 16}, "undoped_conductivity_over_relaxation_time_by_axis_1e18_per_ohm_m_s": {"a": {"300 K": 2.5, "600 K": 7.6, "900 K": 14}, "c": {"300 K": 3.5, "600 K": 10, "900 K": 19}}, "undoped_carriers_of_each_sign_per_cm3": {"300 K": 1.5e+19, "600 K": 5.1e+19, "900 K": 1e+20}, "fermi_level_above_the_conduction_band_bottom_eV": {"300 K": [0.01, 0.02, 0.1, 0.44], "600 K": [0.03, 0.04, 0.09, 0.44], "900 K": [0.05, 0.05, 0.1, 0.44]}, "conductivity_mass_in_electron_masses": {"300 K": [0.18, 0.19, 0.21, 0.33], "600 K": [0.21, 0.21, 0.22, 0.34], "900 K": [0.24, 0.24, 0.25, 0.35]}, "seebeck_mass_in_electron_masses": {"300 K": [0.65, 0.65, 0.66, 0.52], "600 K": [0.66, 0.66, 0.67, 0.56], "900 K": [0.67, 0.67, 0.67, 0.58]}, "highest_power_factor_over_relaxation_time_1e10_W_per_m_K2_s": {"300 K": 11, "600 K": 26, "900 K": 37}, "doping_at_that_power_factor_per_cm3": {"300 K": 6e+19, "600 K": 2e+20, "900 K": 3e+20}, "seebeck_coefficient_at_that_power_factor_microvolt_per_K": {"300 K": -107, "600 K": -104, "900 K": -102}, "gap_of_these_bands_eV": 0.0}, "structure": {"cell": {"a": 5.322, "c": 4.972}, "sites": [["Ag", "6k", 0.3112, 0, 0.2795], ["O", "2c", "1/3", "2/3", 0]], "relaxed_in": "r²SCAN", "starting_structure": "a measured one from the Crystallography Open Database"}, "ground_state": {"method": "r²SCAN", "program": "dft", "energy_above_hull_meV_per_atom": 0, "magnetic_order": "none"}, "notes_on_the_results": {"notes": ["The bands are r²SCAN's, corrected by a fit to HSE06's own levels at 43 k-points. Near the edges the fit misses a point that is left out of it by about 6 meV, on average.", "The bands have next to no gap or overlap, against an overlap of 0.36 eV in r²SCAN with spin–orbit coupling. A narrow gap or an overlap can change much with the method, and these results with it.", "Within 0.3 eV of their bottom, the conduction bands have minima at M (3 valleys). Valleys with a barrier of under 15 meV between them count as one.", "If the real crystal has a gap, even HSE06 may leave it too narrow or closed, since the structure was relaxed without one, which can move the bonds that set it.", "The undoped crystal's own electrons and holes change the coefficient by 10 μV/K or more up to 10¹⁹ per cm³ at 300 K, up to 10²⁰ at 600 K and up to 10²⁰ at 900 K, and the second set's often at heavier doping and lower temperature too. Those values hang on the gap, and on giving electrons and holes the same relaxation time."]}, "run_times": {"this_property": ["r²SCAN+SOC single point with band energies, 8 runs (8 atoms, 576 k-points): from 16 s (bands at 80 k-points) to 33 s (bands at 84 k-points) on 16 vCPUs (AMD EPYC), summing to 3.3 min.", "Gaussian-process model of a hybrid's correction to the bands, 3 runs: 1 s each on 4 vCPUs (AMD EPYC), summing to 3 s.", "HSE06+SOC single point with band energies, 3 runs (8 atoms, 4×4×4 k-mesh, light settings): from 3.9 min (bands at 9 k-points) to 4.4 min (bands at 12 k-points) on 16 vCPUs (AMD EPYC), summing to 12 min.", "BoltzTraP2, band interpolation and Boltzmann transport (8 atoms, 5 bands, 222 irreducible k-points): 5 s on 4 vCPUs (AMD EPYC).", "BoltzTraP2, band interpolation and search for valleys (8 atoms, 5 bands, 222 irreducible k-points): 4 s on 4 vCPUs (AMD EPYC).", "Together these used 4.2 vCPU-hours."]}}